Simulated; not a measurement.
{"formula": "Tl2CdGeTe4", "space_group": "I-42m", "property": "band gap under pressure", "method": {"name": "r²SCAN+rVV10, from cells of slightly less and more volume with the shape and atoms relaxed, at 0 K", "program": "dft", "known_error": "In our tests of r²SCAN on nine mostly stiff crystals without moments, the gap's dE/d ln V was on average 1.0 eV from the measured one and its dE/dP 7 meV per GPa, though a soft crystal's error per GPa can be many times that."}, "notes": ["The slopes leave out spin–orbit coupling, which can change them."], "caution": "The crystal's structure or ground state is in some doubt; see the notes after the results.", "values": {"gap_slope_with_pressure_meV_per_GPa": -204, "gap_slope_with_log_volume_eV": 5.49, "least_direct_gap_slope_with_log_volume_eV": 4.54, "hydrostatic_bulk_modulus_GPa": 26.9}, "structure": {"cell": {"a": 8.443, "c": 7.102}, "sites": [["Tl", "4c", 0, 0.5, 0], ["Cd", "2a", 0, 0, 0], ["Ge", "2b", 0, 0, 0.5], ["Te", "8i", 0.174, 0.174, 0.2753]], "relaxed_in": "r²SCAN+rVV10", "starting_structure": "a measured one from the Crystallography Open Database"}, "ground_state": {"method": "r²SCAN+rVV10", "program": "dft", "energy_above_hull_meV_per_atom": 0, "band_gap_eV": 0.46, "band_gap_with_spin_orbit_eV": 0.39, "magnetic_order": "none"}, "notes_on_the_results": {"notes": ["With 2% less and more volume (steps of 0.02 in ln V), and the shape and atoms relaxed, the pressure changes by +0.57 and −0.51 GPa, which is a bulk modulus of 26.9 GPa. Each 1% of volume changes a by 0.39% and c by 0.21%.", "The r²SCAN+rVV10 gap changes by −112 meV when squeezed and by +108 meV when stretched, so dE/d ln V is 5.49 eV and dE/dP is −203.8 meV per GPa.", "The least direct gap changes by −92 meV when squeezed and by +89 meV when stretched, so its dE/d ln V is 4.54 eV and its dE/dP is −168.7 meV per GPa.", "The remaining notes are on the crystal's structure and ground state.", "In r²SCAN+rVV10, a gap as narrow as this crystal's is often half the real one, or less."]}, "run_times": {"this_property": ["r²SCAN+rVV10 relaxation in a fixed cell, 5 runs (8 atoms, 192 k-points): from 6 s (1 step) to 18 s (3 steps) on 16 vCPUs (AMD EPYC), summing to 56 s.", "r²SCAN+rVV10 single point with band energies, 3 runs (8 atoms, 5×5×5 k-mesh, bands at 31 k-points): 20 to 22 s each on 4 vCPUs (AMD EPYC), summing to 63 s.", "Together these used 19 vCPU-minutes."]}}